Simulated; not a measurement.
{"formula": "In3GaN4", "space_group": "Cm", "property": "surface energy and band edges", "of": {"face": "(1 0 0)", "terminations": ["half a plane of In, with N at 2.05 Å beneath it as cut", "half a plane of In, with In at 0.13 Å and N at 0.74 Å beneath it as cut"]}, "method": {"name": "r²SCAN on a slab", "program": "dft"}, "notes": ["The cut leaves half of one plane on each side, and a face that ends in a whole plane can have very different values.", "The cut breaks 14.5 In–N (2.12 to 2.18 Å) bonds per nm², for the two new faces together.", "The slab's two sides differ, so its energy and stress are their means, and any pair of numbers is in the order of the terminations.", "The slab is bare and stoichiometric. A learned potential (PET-OMat) chose its cut."], "caution": "Some of these results are doubtful; see the notes after them.", "structure": {"cell": {"a": 12.681, "b": 3.449, "c": 5.992, "beta": 117.93}, "sites": [["In", "2a", 0, 0, 0], ["In", "2a", 0.2441, 0, 0.9068], ["In", "2a", 0.4888, 0, 0.4893], ["Ga", "2a", 0.7457, 0, 0.4176], ["N", "2a", 0.1947, 0, 0.2137], ["N", "2a", 0.4337, 0, 0.0975], ["N", "2a", 0.6827, 0, 0.6624], ["N", "2a", 0.9213, 0, 0.5933]], "relaxed_in": "r²SCAN", "starting_structure": "an ordered model of a disordered alloy, made by putting other elements into a structure from the Materials Project or the Crystallography Open Database and relaxing it with the learned potential PET-OMat", "slab": {"atoms": 64, "thickness_A": 22.4, "surface_cell": {"a": 5.99, "b": 6.9, "gamma": 90.0}}}, "values": {"mean_surface_energy_J_per_m2": null, "ionisation_energy_eV": null, "electron_affinity_eV": null}, "ground_state": {"method": "r²SCAN", "program": "dft", "energy_above_hull_meV_per_atom": 47, "magnetic_order": "none"}, "notes_on_the_results": {"notes": ["As cut, the slab seems to have an electric field inside, from a polar cut or from charge that passes between its sides, and it wasn't relaxed. Another termination of this face needn't have one. Such a field tilts a slab's levels, and makes its energy depend on its thickness. So its figures are unreliable, and none is given as a value.", "The remaining notes are on the crystal's structure and ground state.", "Another structure of this formula, one from the Materials Project in space group P6_3mc, lies 26 meV per atom below the crystal.", "In r²SCAN, a gap as narrow as this crystal's is often half the real one, or less."], "on_the_method": {"known_error": "None applies, since it gives no value."}}, "run_times": {"this_property": ["The learned potential PET-OMat, first guess at the structure, which DFT may not use (8 atoms): 6 s on 4 vCPUs (AMD EPYC).", "The learned potential PET-OMat, screening and relaxations of candidate slabs, 4 runs (at most 128 atoms): from 57 s (1 face) to 4.7 min (14 faces) on 16 vCPUs, summing to 7.8 min.", "r²SCAN single point, 27 runs: from 13 s (16 atoms, 150 k-points) to 4.1 min (64 atoms, 72 k-points, cell with vacuum) on 16 vCPUs (AMD EPYC), summing to 33 min.", "r²SCAN single point, 6 runs: from 19 s (8 atoms, 270 k-points) to 63 s (32 atoms, 25 k-points, cell with vacuum) on 4 vCPUs, summing to 2.9 min.", "r²SCAN relaxation in a fixed cell (32 atoms, 16 k-points, cell with vacuum, 4 steps): 99 s on 4 vCPUs (Intel Xeon 6975P-C).", "r²SCAN relaxation in a fixed cell, 7 runs (cell with vacuum): from 24 s (24 atoms, 28 k-points, 5 steps) to 3.3 min (64 atoms, 36 k-points, 6 steps) on 16 vCPUs (AMD EPYC), summing to 9.0 min.", "r²SCAN single point with band energies (48 atoms, 25 k-points, bands at 20 k-points, cell with vacuum): 62 s on 16 vCPUs (AMD EPYC).", "r²SCAN single point with band energies, 2 runs (8 atoms, bands at 1 k-point): 8 s (135 k-points) and 8 s (225 k-points) on 4 vCPUs (AMD EPYC).", "HSE06 single point (8 atoms, 135 k-points): 16 s on 16 vCPUs (AMD EPYC).", "HSE06 single point, 3 runs (cell with vacuum): from 7.2 min (32 atoms, 9 k-points) to 42 min (48 atoms, 12 k-points) on 16 vCPUs (AMD EPYC), summing to 64 min.", "Together these used 31 vCPU-hours.", "These runs were for 6 cuts of its faces together."]}}